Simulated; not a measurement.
{"formula": "TlLuS2", "space_group": "R-3m", "property": "orbital make-up of the electronic states", "method": {"name": "r²SCAN, with Löwdin's projections of the states", "program": "our DFT code", "known_error": "In our tests on 61 crystals, our DFT code and VASP agreed within 0.05 eV on a centre and 1 point on a share nine times in ten, but another choice of orbitals often changes a share by 10 to 60% of itself, and typically moves a centre by 0.1 eV, or by 0.3 for an early metal's d and 0.7 for a metal's p."}, "notes": ["Our DFT code projects the states on free atoms' orbitals, made orthogonal by Löwdin's method, and our own script averages over energy, so counts and shares are approximate.", "A shell's centre is the mean energy of the middle 80% of its filled states, over all its element's atoms, and its marks are the means around their 10% and 90% points. Its count includes its share of the bonds, so a formally empty shell has one too.", "Energies are from the valence-band top, and states are counted down to −12 eV, or −17 for Tl 6s, Tl 6p, Lu 5d and S 3p. A shell may have gaps between its marks, so its centre is a mean and needn't be a level. Weight in a distant band can pull a mark far out, and the centre too.", "The shares of the highest filled and the lowest empty state are means over any states that are degenerate with them. Those within 0.3 eV can differ, since a flatter band nearby can outweigh that state.", "The rest of the states lies in shells that aren't named, such as most elements' outer s, or in no orbital, as between the atoms. Most metals' empty p shells aren't projected on, so their neighbours' counts and shares take in part of that weight.", "The d shell of Lu is wide enough to take in part of the neighbours' states, so its weight in the filled states can be too high.", "r²SCAN puts Lu's filled 4f levels too high, so their centre is too shallow.", "These states are calculated without spin–orbit coupling, which would split Lu 4f and Tl 6p.", "The remaining notes are on the crystal's structure and ground state.", "The gap in r²SCAN is typically 20 to 30% too narrow, by our tests.", "With spin–orbit coupling a gap in r²SCAN is usually too narrow, so it needn't be nearer the real one than the gap without."], "values": {"filled_shells": {"Tl 6s": {"electrons_per_atom": 1.9, "centre_eV": -4.76, "lower_mark_eV": -6.5, "upper_mark_eV": -1.5}, "Tl 6p": {"electrons_per_atom": 0.9, "centre_eV": null, "lower_mark_eV": null, "upper_mark_eV": -2.2}, "Lu 5d": {"electrons_per_atom": 1.8, "centre_eV": null, "lower_mark_eV": null, "upper_mark_eV": -1.9}, "Lu 4f": {"electrons_per_atom": 14.0, "centre_eV": -4.59, "lower_mark_eV": -4.6, "upper_mark_eV": -4.5}, "S 3p": {"electrons_per_atom": 4.7, "centre_eV": -2.7, "lower_mark_eV": -4.5, "upper_mark_eV": -1.4}}, "shares_within_0.3_eV_of_the_valence_band_top_percent": {"S 3p": 78, "Tl 6s": 17, "Lu 4f": 1, "Lu 5d": 1, "Tl 6p": 1, "the rest": 2}, "shares_within_0.3_eV_of_the_conduction_band_bottom_percent": {"Tl 6p": 67, "S 3p": 14, "Lu 5d": 4, "Tl 6s": 1, "the rest": 13}, "shares_of_the_highest_filled_state_percent": {"S 3p": 79, "Tl 6s": 18, "Lu 4f": 1, "the rest": 1}, "shares_of_the_lowest_empty_state_percent": {"Tl 6p": 69, "S 3p": 18, "the rest": 13}}, "structure": {"cell": {"a": 3.924, "c": 22.548}, "sites": [["Tl", "3a", 0, 0, 0], ["Lu", "3b", 0, 0, 0.5], ["S", "6c", 0, 0, 0.2314]], "relaxed_in": "r²SCAN", "starting_structure": "a calculated one from the Materials Project"}, "ground_state": {"method": "r²SCAN", "program": "our DFT code", "energy_above_hull_meV_per_atom": 0, "magnetic_order": "none"}, "notes_on_the_results": {"notes": ["Part of Tl 6p lies far down, among the s bands, which pull its lower mark down to −12.6 eV, and can pull its centre too, which comes out at −5.20 eV, so neither is given as a value.", "Part of Lu 5d lies far down, among the s bands, which pull its lower mark down to −12.6 eV, and can pull its centre too, which comes out at −4.45 eV, so neither is given as a value."]}, "run_times": {"this_property": ["Our DFT code, r²SCAN single point with density of states (4 atoms, 8×8×8 k-mesh, 17×17×17 k-mesh for the density of states): 6 s on 16 vCPUs (AMD EPYC)."]}}